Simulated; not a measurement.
{"formula": "Ba5Sn2Sb6", "space_group": "Pbam", "property": "Mössbauer parameters", "of": {"nucleus": "121Sb"}, "method": {"name": "r²SCAN+rVV10", "program": "dft", "known_error": "In our tests its isomer shifts missed 16 measured ones by 0.5 mm/s on average, and its quadrupole couplings missed 83 measured ones of various elements, three of them Sb's, by 10% in the median."}, "notes": ["The parameters are for atoms at rest. Velocities are for the γ ray of 37.13 keV. The coupling is eQVzz, for the ground level's tabulated quadrupole moment Q of −543 mb (Stone, IAEA, INDC(NDS)-0833, 2021). A site's number counts its element's sites in the structure's order.", "The isomer shift is against InSb, from the density at the nucleus by a straight line that is fitted to the measured shifts of 16 sites. In our tests that line put InSb itself at +0.47 mm/s, and not at zero. How well it ranks similar crystals hasn't been tested.", "Spin–orbit coupling is left out, which can move the gradients at and beside Sn and Sb. In our tests it moved some heavy elements' by next to nothing, and Bi's in Bi₂Se₃ by over half."], "caution": "The crystal's structure or ground state is in some doubt; see the notes after the results.", "structure": {"cell": {"a": 13.806, "b": 15.577, "c": 4.654}, "sites": [["Ba", "2a", 0, 0, 0], ["Ba", "4g", 0.1231, 0.2428, 0], ["Ba", "4g", 0.1297, 0.5687, 0], ["Sn", "4h", 0.216, 0.8968, 0.5], ["Sb", "4g", 0.1342, 0.8067, 0], ["Sb", "4h", 0.078, 0.4014, 0.5], ["Sb", "4h", 0.1728, 0.0759, 0.5]], "relaxed_in": "r²SCAN+rVV10", "starting_structure": "a guess, made by putting other elements into another crystal's structure, and relaxing or resizing it with learned potentials"}, "values": {"sites": {"Sb1": {"isomer_shift_mm_per_s": -0.35, "quadrupole_coupling_mm_per_s": 18.43, "Vzz_1e21_V_per_m2": -42.0, "asymmetry": 0.57, "Vzz_axis": "at 89° to its shortest bond (to Sn)"}, "Sb2": {"isomer_shift_mm_per_s": 0.11, "quadrupole_coupling_mm_per_s": -17.73, "Vzz_1e21_V_per_m2": 40.4, "asymmetry": 0.16, "Vzz_axis": "towards a neighbouring Sn"}, "Sb3": {"isomer_shift_mm_per_s": 0.54, "quadrupole_coupling_mm_per_s": -16.94, "Vzz_1e21_V_per_m2": 38.6, "asymmetry": 0.11, "Vzz_axis": "towards a neighbouring Sn"}}, "mean_isomer_shift_mm_per_s": 0.1}, "ground_state": {"method": "r²SCAN+rVV10", "program": "dft", "energy_above_hull_meV_per_atom": 0, "magnetic_order": "none"}, "notes_on_the_results": {"notes": ["By Löwdin's projections, Sb1's valence shell holds 1.61 s and 3.63 p electrons, of which the p orbital along the axis of Vzz holds 1.49 electrons, and the two across it 1.07 each on average; Sb2's valence shell holds 1.57 s and 3.78 p electrons, of which the p orbital along the axis of Vzz holds 0.98 electrons, and the two across it 1.40 each on average; Sb3's valence shell holds 1.55 s and 3.84 p electrons, of which the p orbital along the axis of Vzz holds 1.01 electrons, and the two across it 1.42 each on average. These counts move charge from anions to cations, so they compare only between sites with like neighbours, and to about 0.03 electron. In our tests such counts followed large changes of a gradient, but not always those of about 10%. In a few test crystals an s electron was worth about −19 mm/s of shift, and a p electron +1.", "The remaining notes are on the crystal's structure and ground state.", "In r²SCAN+rVV10, a gap as narrow as this crystal's is often half the real one, or less."]}, "run_times": {"this_property": ["r²SCAN+rVV10 single point with electric field gradients, 2 runs (26 atoms): 71 s (81 k-points) and 72 s (108 k-points) on 16 vCPUs (Intel Xeon).", "r²SCAN+rVV10 single point (26 atoms, 96 k-points): 43 s on 16 vCPUs (AMD EPYC).", "Together these used 50 vCPU-minutes."]}}